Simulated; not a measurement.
{"title": "On bare amorphous Al₂O₃, one Al atom takes 1 acac", "sort": "removal by an acid", "process": "A model of a step in thermal atomic layer etching. Materials and reagents are varied systematically, so this pair needn't be a known or workable etch.", "surface": "bare amorphous Al₂O₃. The reacting atom is one of the top Al atoms, chosen for its low coordination. It starts with 3 O as neighbours.", "notation": "Each energy is that of its equation's right side less the left, so it's negative where energy is released. What isn't in square brackets is a gas. acac is acetylacetonate.", "series": [{"series": "On oxides, a metal atom takes 1 acac", "what_changes": "the surface", "here": "bare amorphous Al₂O₃"}, {"series": "On bare amorphous Al₂O₃, one Al atom takes 1 of an anionic ligand", "what_changes": "the ligand", "here": "acac"}, {"series": "On bare amorphous Al₂O₃, one Al atom takes one acac after another", "what_changes": "their number", "here": 1}], "method": {"slab": "The slab was cut from a glass that the learned potential PET-MAD-S 1.6 quenched from the melt, and that r²SCAN+rVV10 relaxed to zero stress. Its lower part is held, and carries three split water molecules. That potential placed the water, and annealed the slab, and r²SCAN+rVV10 then chose among several forms. For this record DFT relaxed all but the 52 held atoms of the slab's 99 (Al₃₆H₆O₅₇), in a periodic cell of 10.36 by 10.70 Å at 90° (1.11 nm²) that is 30 Å high.", "dft": "Plane-wave PAW DFT in our DFT code, with a cutoff of 570 eV (around which the plane waves fade out), the Γ point alone, Gaussian smearing of 0.02 eV and a dipole correction. Each gas is one molecule in a box, at the same cutoff. Structures were converged on r²SCAN+rVV10's own forces, to 0.03 eV/Å unless a doubt says otherwise, by our optimiser, in which a learned potential only chooses the next point. Each energy is then a single point with a search for lower electronic states, magnetic ones included. The values in HSE06-D3(BJ), rev-vdW-DF2, RPBE and ωB97M-V are such single points on r²SCAN+rVV10's structures, and not those methods' own minima or saddles. RPBE has no dispersion term, so can put a state that dispersion binds, as it does a large adsorbed molecule, far too high.", "search": "Each changed surface was searched with the potential PET-MAD-S 1.6, learned from r²SCAN without spin, with D3(BJ) added, in 432 relaxations from random starts, short hot dynamics, ligands placed anew, hops of anions and hops of protons. Only forms in which every ligand is whole and bonded to the reacting atom, and no other metal atom has moved by over 1.6 Å, were counted. Those counts include a deeper search, from new starts and with more moves of anions, for the surface with 1 acac on its Al atom and 1 H on its O atoms. Molecules' shapes and spins were searched with the learned potential OrbMol-v2. DFT relaxed the lowest one or few of each, and its own lowest is given. A lower form may exist."}, "known_errors": ["This sort missed our check against whether acetylacetone etches oxide powders continuously, a little or not at all, which tests only an order. Over 9 cases, the energy of an atom's whole removal from one flat face in r²SCAN+rVV10 put 7 of 20 like pairs (35%) in the measured order, where the mark was 75% and chance gives 50%. So these energies alone don't tell which oxides an acid etches. No other acid was tested. Split afterwards, 4 of 6 pairs of one valence were right, but only 3 of the other 14. The likely reason is that these energies lack the entropy of the gas that is used up, and so favour a metal that takes more ligands.", "A search with twice the effort and another seed led DFT to a form of one of the changed surfaces over 0.1 eV lower in 11 of 46 repeated cases (by up to 1.33 eV). Those repeats were made without any deeper search. On halides, slabs with 1.5 to 2.1 times the atoms changed 12 cases' energies by 0.076 eV on average (2.1% of their mean size), and by at most 0.22. VASP, on the same structures and where it found the same total moments, changed 26 cases' energies by 0.035 eV on average (1.3% of their mean size), and by at most 0.18. A finer k-mesh changed 24 cases' energies by 0.007 eV on average (0.2% of their mean size), and by at most 0.08.", "With two or more ligands on the atom, one search alone can miss a far lower form. ", "Molecules and crystals passed our check of the changes between like cases, against measured or tabulated enthalpies, which include the vibrations that these energies lack. r²SCAN+rVV10's mean errors, with their shares of the enthalpies' mean size, were 0.17 eV (5%) for 19 sublimations of halides, 0.10 eV (9%) for 13 gaseous dimers and adducts, 0.31 eV (33%) for 9 gas reactions that each exchange two to four F for Cl (half of it from InF₃ alone) and 0.33 eV (35%) for 4 reactions that form gaseous acetylacetonates. In the first two groups its values mostly lie above the enthalpies. On r²SCAN+rVV10's structures the four shares were 4, 8, 50 and 52% in HSE06-D3(BJ); 11, 10, 39 and 46% in rev-vdW-DF2; 43, 42, 41 and 53% in RPBE; 4, 5, 35 and 24% in ωB97M-V.", "Energies are electronic ones, extrapolated to no smearing, with no zero-point, thermal or entropy terms and no spin–orbit coupling. They hold for this slab and coverage, and the slab's size wasn't varied for this case.", "These are differences between minima. No barrier was calculated, nor any decomposition of the ligands, and each gas is the one written molecule, though some would condense or form larger ones."], "doubts": ["This is one patch of 1.1 nm² of one glass, whose sites differ from each other and from other patches'."], "values": [{"quantity": "energy to take up the last ligand from its acid", "definition": "[the starting surface] + Hacac → [the surface with 1 acac on its Al atom and 1 H on its O atoms]", "eV": {"r²SCAN+rVV10": -3.17, "HSE06-D3(BJ)": -3.08, "rev-vdW-DF2": -2.98, "RPBE": -2.13, "ωB97M-V": -3.22}, "agreement": "The 4 methods with dispersion agree on the sign, and span 0.24 eV, or 8% of r²SCAN+rVV10's value. RPBE, without dispersion, has the same sign as r²SCAN+rVV10."}], "states": {"about": "All of these are r²SCAN+rVV10's, unless a key names another method. An atom's number is its place in the cell, and a bonded neighbour is any atom within about 1.3 times the sum of the covalent radii. A slab's gap and edges are those of the whole thin slab at its k-points, surface states and underside included, so they aren't the material's own. The dipole is the whole cell's, and is positive where its positive end is on top. Numbers differ from state to state. Positions are those of the reacting atom, its ligands and their bonded neighbours, or of the atoms around a vacancy, with the vacuum along +z.", "each": [{"state": "the starting surface", "formula": "Al₃₆H₆O₅₇", "bonded_neighbours_Å": {"Al88": "O71 1.67, O82 1.67, O61 1.76"}, "bonds_that_tie_it_to_the_surface_Å": {"Al88": [1.67, 1.67, 1.76]}, "bader_charges_e": {"Al88": 2.54}, "gap_eV": {"r²SCAN+rVV10": 4.33, "HSE06-D3(BJ)": 5.39}, "band_edges_from_the_vacuum_eV": {"r²SCAN+rVV10": {"highest_filled": -7.2, "lowest_empty": -2.87}, "HSE06-D3(BJ)": {"highest_filled": -8.03, "lowest_empty": -2.64}}, "dipole_e_Å": -0.65, "positions_Å": "O61 0.70 5.59 14.79; O71 -1.60 6.80 16.09; O82 1.18 8.15 15.52; Al88 -0.02 6.99 15.59"}, {"state": "the surface with 1 acac on its Al atom and 1 H on its O atoms", "formula": "Al₃₆C₅H₁₄O₅₉", "other_starts_relaxed_by_dft_lie_higher_by_eV": [0.39], "bonded_neighbours_Å": {"Al88": "O82 1.71, O61 1.76, O106 1.79, O71 1.81", "H114": "O71 0.96"}, "bonds_that_tie_it_to_the_surface_Å": {"Al88": [1.71, 1.76, 1.81]}, "ligands'_bonds_to_metal_atoms_Å": ["acac: O100–Al75 1.78, O106–Al88 1.79"], "rise_from_its_starting_place_Å": 0.4, "bader_charges_e": {"Al88": 2.59, "O100": -1.39, "O106": -1.38, "sum over the ligands": -0.87}, "gap_eV": {"r²SCAN+rVV10": 3.3, "HSE06-D3(BJ)": 4.44}, "band_edges_from_the_vacuum_eV": {"r²SCAN+rVV10": {"highest_filled": -5.93, "lowest_empty": -2.63}, "HSE06-D3(BJ)": {"highest_filled": -6.72, "lowest_empty": -2.28}}, "dipole_e_Å": 0.21, "positions_Å": "O61 0.64 5.48 14.68; O71 -1.56 6.74 16.12; Al75 -1.05 2.61 15.66; O82 1.20 7.95 15.70; Al88 0.23 6.57 16.00; O100 -0.13 2.76 17.17; C101 1.08 2.62 17.57; C102 1.69 1.26 17.44; C103 1.84 3.66 18.10; C104 1.62 5.04 17.98; C105 2.67 5.99 18.45; O106 0.58 5.56 17.43; H107 1.92 1.08 16.38; H108 2.62 1.16 17.99; H109 0.98 0.49 17.73; H110 2.80 3.38 18.51; H111 3.48 5.50 18.99; H112 3.08 6.52 17.58; H113 2.21 6.75 19.09; H114 -1.90 7.63 16.20"}, {"state": "Hacac", "formula": "C₅H₈O₂", "bonded_neighbours_Å": {"H1": "O8 1.03"}, "bader_charges_e": {"H1": 0.65, "O8": -1.2}}]}, "run_times": ["r²SCAN+rVV10 relaxation in our DFT code, with the learned potential PET-MAD choosing the steps, 3 runs (99 to 114 atoms): 41 to 89 s each on 16 vCPUs (AMD EPYC).", "r²SCAN+rVV10 single point in our DFT code, with a search for lower electronic states, 3 runs (99 to 114 atoms): 48 to 72 s each on 16 vCPUs (AMD EPYC, Intel Xeon).", "search for low forms with the learned potential PET-MAD and D3(BJ), 4 runs (101 to 114 atoms): 1,622 to 3,264 s each on 16 vCPUs (AMD EPYC).", "search for low forms with the learned potential PET-MAD and D3(BJ), 2 runs (99 atoms): 2,168 to 2,262 s each on 32 vCPUs (AMD EPYC).", "rev-vdW-DF2 single point in our DFT code, with a search for lower electronic states, 2 runs (99 to 114 atoms): 41 to 49 s each on 16 vCPUs (AMD EPYC).", "RPBE single point in our DFT code, with a search for lower electronic states, 2 runs (99 to 114 atoms): 32 to 36 s each on 16 vCPUs (AMD EPYC).", "HSE06-D3(BJ) single point in our DFT code, with a search for lower electronic states, 2 runs (99 to 114 atoms): 12 to 18 s each on one H200.", "ωB97M-V single point in our DFT code, with a search for lower electronic states, 2 runs (99 to 114 atoms): 24 to 25 s each on one H200.", "search for a molecule's low forms with the learned potential OrbMol-v2 (15 atoms): 105 s on 8 vCPUs (AMD EPYC).", "r²SCAN+rVV10 relaxation of a molecule in our DFT code, with the learned potential OrbMol-v2 choosing the steps (15 atoms): 28 s on 16 vCPUs (AMD EPYC).", "r²SCAN+rVV10 single point of a molecule in our DFT code, with a search for lower electronic states (15 atoms): 48 s on 8 vCPUs (AMD EPYC).", "rev-vdW-DF2 single point of a molecule in our DFT code, with a search for lower electronic states (15 atoms): 30 s on 8 vCPUs (AMD EPYC).", "RPBE single point of a molecule in our DFT code, with a search for lower electronic states (15 atoms): 18 s on 8 vCPUs (AMD EPYC).", "HSE06-D3(BJ) single point of a molecule in our DFT code, with a search for lower electronic states (15 atoms): 13 s on one H200.", "ωB97M-V single point of a molecule in our DFT code, with a search for lower electronic states (15 atoms): 21 s on one H200."]}